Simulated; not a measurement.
{"series": "W in place of Si at the dislocations of Si", "what_changes": "the dislocation", "about": "These values are gathered from the members' own records, and the series may have further members that aren't given here. A pair of members is compared in the methods that have both. The methods disagree on it if two put it in opposite orders, each by more than any stated margin, and it's otherwise too close to tell if one is within that margin. Signs are counted likewise. A percentage is null where the mean size is within the margin. Agreement between methods doesn't show that they're right.", "quantities": [{"quantity": "the binding energy at the best place found, with the Fermi level at mid-gap unless a note says otherwise, in eV (positive for attraction)", "methods_and_checks": ["Plane-wave PAW DFT, on periodic arrays of dislocations 1 to 4 nm apart. r²SCAN relaxed the structures, and the other methods are single points. This kind of calculation missed its small check against measurements. In Si, r²SCAN binds neutral O 44% and neutral B 90% more strongly than measured, and neutral Au 53% more weakly, though measurements average over sites. A weaker check of sites, mostly against images of nitride alloys, passed with 9 of 10: in eight cases in GaN, AlN and diamond (four from one experiment) r²SCAN puts the solute on the observed side of the core, as its size alone would, and in GaN it picks the dislocation that gathers more Al, but not the one that gathers more Mg. Binding energies in other hosts, and the charge levels, are unchecked."], "members": [{"member": "30° Shockley partial", "r²SCAN": 0.48, "HSE06": 0.51, "dielectric-dependent r²SCAN hybrid": 0.4}, {"member": "90° Shockley partial (double period)", "note": "Its charge is −1 at the core and 0 in the perfect crystal.", "r²SCAN": 0.85, "HSE06": 0.88, "dielectric-dependent r²SCAN hybrid": 0.8}, {"member": "90° Shockley partial (single period)", "note": "Its record lists doubts.", "r²SCAN": 1.22, "HSE06": 1.22, "dielectric-dependent r²SCAN hybrid": 1.14}, {"member": "Frank partial of interstitial type", "r²SCAN": 1.53, "HSE06": 1.61, "dielectric-dependent r²SCAN hybrid": 1.47}, {"member": "Frank partial of vacancy type", "r²SCAN": 1.96, "HSE06": 2.14, "dielectric-dependent r²SCAN hybrid": 1.91}, {"member": "perfect 60° dislocation (glide set)", "note": "In r²SCAN the clean cell would itself take up charge at that Fermi level, so the neutral line isn't the true reference there.", "r²SCAN": 1.06, "HSE06": 1.11, "dielectric-dependent r²SCAN hybrid": 0.99}, {"member": "perfect screw dislocation (glide set)", "r²SCAN": 0.97, "HSE06": 1.06, "dielectric-dependent r²SCAN hybrid": 0.91}], "agreement": {"margin": 0.03, "all methods": {"on_each_member's_sign": {"agree": 7, "disagree": 0}, "on_each_pair's_order": {"agree": 21, "disagree": 0}}, "HSE06 against r²SCAN": {"on_each_member's_sign": {"agree": 7, "disagree": 0}, "on_each_pair's_order": {"agree": 21, "disagree": 0}, "mean_difference": 0.0657, "mean_absolute_difference_as_percent_of_the_mean_size": 5.7, "mean_absolute_difference_in_changes_between_members_as_percent_of_their_mean_size": 11.7}, "dielectric-dependent r²SCAN hybrid against r²SCAN": {"on_each_member's_sign": {"agree": 7, "disagree": 0}, "on_each_pair's_order": {"agree": 21, "disagree": 0}, "mean_difference": -0.0643, "mean_absolute_difference_as_percent_of_the_mean_size": 5.6, "mean_absolute_difference_in_changes_between_members_as_percent_of_their_mean_size": 2.6}}}]}